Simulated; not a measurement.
{"formula": "PrAuGe", "space_group": "P6_3mc", "property": "optical response and colour of a metal", "method": {"name": "r²SCAN", "program": "our DFT code", "known_error": "In our tests on 21 metals, its reflectance near 633 nm missed the measured one by 4 percentage points in the median, but by 19 to 28 in copper, TiN and AuAl₂, and in an earlier test by 38 in VN."}, "notes": ["The spectrum is that of independent particles, without local fields or spin–orbit coupling. The free electrons' damping isn't calculated, but taken as 0.1 eV. The transitions between bands are smeared by 0.1 eV, and their lifetimes, which would smooth peaks and dips, are left out.", "A reflectance is a flat surface's at normal incidence, and the colour is that of its mirror reflection in daylight. They and ε are means over polarisations. The film is free-standing and has that mean ε, and the sunlight is AM1.5G. The sphere is far smaller than the wavelength, and a value for a range is a mean over photon energy.", "r²SCAN puts the filled d bands of Au too high, so any transitions from them begin too low, in a true metal by some tenths of an eV. The 4f electrons of Pr are held in the core, so every transition from or to them is missing.", "The lowest plasmon is taken as the first energy at which ε₁ rises through zero with an ε₂ under 2, or under 5 if that zero is sharp. The strongest peak of energy loss can lie far higher. Over 8 eV ε₁ often grazes zero, so the plasmon can be many eV wide, and another zero could have counted. Its energy hasn't been tested against measurement.", "The remaining notes are on the crystal's structure and ground state.", "Pr is calculated as trivalent, with its 4f electrons held in the core, so their moment and levels are left out. Its PAW file is pslibrary's, regenerated with an added f projector that was set by agreement with VASP.", "The ground state's values with spin–orbit coupling are our DFT code's without it, plus the changes that VASP finds in r²SCAN, since our DFT code can't add it with our PAW files that hold 4f electrons in the core."], "structure": {"cell": {"a": 4.449, "c": 8.122}, "sites": [["Pr", "2a", 0, 0, 0], ["Au", "2b", "1/3", "2/3", 0.2361], ["Ge", "2b", "1/3", "2/3", 0.7729]], "relaxed_in": "r²SCAN", "starting_structure": "a calculated one from the Materials Project"}, "values": {"unscreened_plasma_energy_of_free_electrons_eV": 2.21, "least_unscreened_plasma_energy_over_polarisations_eV": 1.51, "polarisation_of_plasmon_and_onset": "across c", "lowest_plasmon_eV": 12.95, "interband_onset_eV": null, "reflectance_percent": {"450 nm": 40, "550 nm": 49, "633 nm": 59, "650 nm": 60}, "permittivity_at_633_nm": {"ε1": -4.8, "ε2": 19}, "interband_ε2": {"0.5 eV": 12, "0.75 eV": 6.9, "1 eV": 15, "1.25 eV": 57, "1.5 eV": 33, "2 eV": 18, "3 eV": 10, "5 eV": 12}, "plasmonic_quality_−ε1/ε2_at_633_nm": 0.25, "colour_CIELAB": {"L*": 76, "a*": 3, "b*": 10, "C*": 11}, "sunlight_absorbed_by_an_opaque_piece_percent": 46, "daylight_through_a_10_nm_film_percent": 30, "width_of_hyperbolic_range_eV": 0.0, "absorption_of_a_small_sphere_in_water_um2_per_um3": {"400 to 700 nm": 18, "700 to 1350 nm": 3.1}, "mean_interband_ε2_from_800_to_2500_nm": 26}, "ground_state": {"method": "r²SCAN", "program": "our DFT code", "energy_above_hull_meV_per_atom": 0, "magnetic_order_without_4f_moments": "none"}, "notes_on_the_results": {"notes": ["The free electrons' plasma energy is 2.21 eV (2.5 across c and 1.5 along c). The plasmon is given for light polarised across c, where the crystal conducts best. That polarisation's ε₁ first rises through zero at 0.44 eV, but with an ε₂ of 28 that is too damped to count as a plasmon. The lowest zero that is sharp, or has little loss, is the plasmon at 12.95 eV.", "Up to 8 eV, the mean ε₂ of the transitions between bands has local peaks of 58 at 1.2 eV, 13 at 4.0 eV and 11 at 5.0 eV. For light polarised across c, the ε₂ of the transitions between bands is already over 1 at 0.3 eV, the lowest energy that is looked at, so no onset is given. A clear window, in which it stays under 1 just above the plasmon, is looked for only where the plasmon lies under 5 eV.", "At 633 nm, depending on the polarisation, it reflects 60% across c and 56% along c, a contrast of 4 points.", "The absorption of a small sphere of it in water has no strong, clear peak between 0.5 and 5 eV, but rises to 43 μm² per μm³ by 5 eV. The sphere's plasmon needs ε₁ near −3.5 and a small ε₂.", "From 7.04 eV to 8 eV, the highest that is looked at, ε₁ is negative for one polarisation and positive for another, and that is the widest of several such stretches. But to count as hyperbolic it has to be larger in size than ε₂ in both, and no such range is 0.05 eV wide. Within that stretch it comes nearest at 7.56 eV, where ε is −1.2 + 3.7i across c and 1.0 + 3.8i along c."]}, "run_times": {"this_property": ["Our DFT code, r²SCAN single point with independent-particle optics (6 atoms, 600 k-points, 50 empty bands): 8.7 min on 4 vCPUs (AMD EPYC)."]}}